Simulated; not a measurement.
{"formula": "C33H24N4", "space_group": "P1", "property": "refractive index and optical absorption", "method": {"name": "r²SCAN+rVV10 by independent particles, moved to HSE06's gap, without excitons, local fields, phonons or spin–orbit coupling", "program": "dft", "known_error": "In our tests on three crystals of molecules or rare-gas atoms the refractive index was 6 to 9% too high, partly because their relaxed cells are denser than the measured ones."}, "notes": ["Local fields, which are strong in a molecule or a molecular ion, would lower the index most along its bonds, and can halve the birefringence.", "The onsets rest on HSE06's gap, which is too narrow in such crystals, and leave out excitons, which lower a real edge and so take back much of that error, or reverse it. In our two tests, that gap lay 0.3 and 0.4 eV above the measured edge of absorption.", "Coordinates of k are in the reciprocal axes of the conventional cell.", "The remaining notes are on the crystal's structure and ground state.", "In a crystal of molecules, the gap in r²SCAN+rVV10 was typically 35 to 45% narrower than by G₀W₀ in our tests."], "structure": {"cell": {"a": 4.54, "b": 5.862, "c": 21.87, "alpha": 89.31, "beta": 88.36, "gamma": 78.7}, "sites": [["C", "1a", 0, 0, 0], ["C", "1a", 0.0155, 0.4119, 0.2755], ["C", "1a", 0.0191, 0.7161, 0.6233], ["C", "1a", 0.0428, 0.2378, 0.7902], ["C", "1a", 0.1175, 0.3829, 0.8336], ["C", "1a", 0.1192, 0.8553, 0.5772], ["C", "1a", 0.1911, 0.0029, 0.7878], ["C", "1a", 0.2778, 0.15, 0.489], ["C", "1a", 0.3263, 0.0259, 0.0792], ["C", "1a", 0.3408, 0.2978, 0.8762], ["C", "1a", 0.3523, 0.3083, 0.4415], ["C", "1a", 0.3579, 0.7707, 0.5355], ["C", "1a", 0.4097, 0.1777, 0.1212], ["C", "1a", 0.4091, 0.9155, 0.8287], ["C", "1a", 0.4301, 0.4408, 0.9208], ["C", "1a", 0.4402, 0.9175, 0.4922], ["C", "1a", 0.4726, 0.7919, 0.0806], ["C", "1a", 0.4876, 0.0591, 0.8746], ["C", "1a", 0.5317, 0.6225, 0.3493], ["C", "1a", 0.6265, 0.0989, 0.164], ["C", "1a", 0.6401, 0.7462, 0.3023], ["C", "1a", 0.6511, 0.3474, 0.9598], ["C", "1a", 0.6653, 0.3889, 0.3601], ["C", "1a", 0.6909, 0.7143, 0.1231], ["C", "1a", 0.6523, 0.0469, 0.6589], ["C", "1a", 0.7696, 0.8659, 0.1659], ["C", "1a", 0.7447, 0.186, 0.6144], ["C", "1a", 0.7749, 0.1066, 0.9565], ["C", "1a", 0.7891, 0.8099, 0.6633], ["C", "1a", 0.882, 0.6431, 0.2643], ["C", "1a", 0.9097, 0.2872, 0.3227], ["C", "1a", 0.9999, 0.7793, 0.2134], ["C", "1a", 0.9773, 0.0944, 0.5719], ["H", "1a", 0.0062, 0.5642, 0.8367], ["H", "1a", 0.0761, 0.9288, 0.2324], ["H", "1a", 0.0648, 0.8104, 0.9969], ["H", "1a", 0.1236, 0.5334, 0.626], ["H", "1a", 0.1975, 0.6701, 0.1919], ["H", "1a", 0.1307, 0.8909, 0.7531], ["H", "1a", 0.2064, 0.3301, 0.2471], ["H", "1a", 0.2003, 0.4781, 0.4399], ["H", "1a", 0.3008, 0.3594, 0.1191], ["H", "1a", 0.3254, 0.6235, 0.9222], ["H", "1a", 0.3432, 0.7083, 0.3775], ["H", "1a", 0.4158, 0.6691, 0.0485], ["H", "1a", 0.4759, 0.5914, 0.5382], ["H", "1a", 0.5231, 0.735, 0.8272], ["H", "1a", 0.4719, 0.1185, 0.6909], ["H", "1a", 0.5372, 0.9275, 0.295], ["H", "1a", 0.6252, 0.8627, 0.4599], ["H", "1a", 0.6894, 0.22, 0.196], ["H", "1a", 0.6424, 0.3685, 0.6105], ["H", "1a", 0.7373, 0.4496, 0.9933], ["H", "1a", 0.7108, 0.702, 0.6985], ["H", "1a", 0.8014, 0.5323, 0.1229], ["H", "1a", 0.8685, 0.3015, 0.7578], ["H", "1a", 1.0137, 0.1079, 0.3322], ["N", "1a", 0.0548, 0.2371, 0.5276], ["N", "1a", 0.1059, 0.1246, 0.0382], ["N", "1a", 0.581, 0.2443, 0.4057], ["N", "1a", 0.6975, 0.9655, 0.9155]], "relaxed_in": "r²SCAN+rVV10", "starting_structure": "a measured one from the Crystallography Open Database"}, "values": {"refractive_index_at_long_wavelengths": 2.01, "electronic_permittivity": 4.04, "refractive_index_at_589_nm": 2.19, "refractive_index_at_589_nm_by_polarisation": {"at 20° from b": 1.99, "at 8° from a": 2.15, "at 20° from c": 2.42}, "birefringence_at_long_wavelengths": 0.262, "birefringence_at_589_nm": 0.434, "abbe_number": 5.6, "onset_of_direct_absorption_at_1_per_μm_eV": 3.04, "onset_above_band_gap_eV": 0.3, "onset_of_direct_absorption_at_10_per_μm_eV": 3.04, "direct_absorption_at_589_nm_per_μm": 0, "efficiency_of_an_ideal_solar_cell_0.5_μm_thick_by_direct_absorption_percent": 3.7}, "ground_state": {"method": "r²SCAN+rVV10", "program": "dft", "energy_above_hull_meV_per_atom": 195, "magnetic_order": "none"}, "notes_on_the_results": {"notes": ["Every transition is moved up by 0.63 eV, which makes the least direct gap 3.04 eV, as in HSE06. The band gap in HSE06 is 2.74 eV, and without phonons nothing is absorbed between the two.", "The transition across r²SCAN+rVV10's least direct gap, at the zone-boundary point k = (0.5, 0.5, 0.5), is allowed: its Kane energy 2|p|²/m is 1.36 eV, as a mean over polarisations.", "Some polarisation reaches 1 per μm at 3.04 eV, and at 3.34 eV all of them do, a spread of 0.30 eV. The first polarisation lies at 41° from c and the last at 26° from b, 84° apart.", "Up to 10 eV, the mean ε₂, smoothed by 0.1 eV, has peaks of 8.7 at 3.4 eV, 3.5 at 4.7 eV, 3.0 at 5.7 eV and 1.6 at 7.8 eV.", "Sunlight (AM1.5G) offers 3.6 mA/cm² above the band gap of 2.74 eV, of which a film 500 nm thick on a mirror, with no reflection at its front, absorbs 1.7 by direct transitions. With only the radiative loss of a perfect absorber with that gap, a film's efficiency would be 3.7%.", "The remaining notes are on the crystal's structure and ground state.", "Its volume ends 5% smaller than in the measured structure from which it began. The calculation leaves out thermal and zero-point expansion."]}, "run_times": {"this_property": ["HSE06 single point with band energies (61 atoms, 20 k-points, bands at 6 k-points): 62 s on 32 vCPUs (Intel Xeon).", "r²SCAN+rVV10 single point with independent-particle optics (61 atoms, 36 k-points, 18-point k-mesh for the optics, 230 bands, k·p interpolation between the k-points): 36 s on 16 vCPUs (AMD EPYC).", "r²SCAN+rVV10 single point with independent-particle optics (61 atoms, 36 k-points, 1 k-point for the optics, 78 empty bands): 49 s on 16 vCPUs (AMD EPYC).", "Together these used 56 vCPU-minutes."]}}